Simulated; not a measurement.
{"formula": "Sc4Pd2InGa", "space_group": "R-3m", "property": "plasma frequency and Fermi velocity", "method": {"name": "r²SCAN", "program": "The DFT code and BoltzTraP2 26.3.1", "known_error": "In our tests on 28 metals, its plasma frequencies missed the measured ones by 13% in the median and were mostly too high, most of all in the magnets Fe and FeSn, at 1.7 and 2.6 times the measured."}, "notes": ["BoltzTraP2 interpolated the bands from 396 irreducible k-points. The sums over the Fermi surface are at 300 K, without spin–orbit coupling. The plasma frequency is Drude's, unscreened. All electrons are taken to have one mean free path λ, which isn't calculated. Correlations that make electrons heavier are left out."], "structure": {"cell": {"a": 4.776, "c": 23.422}, "sites": [["Sc", "6c", 0, 0, 0.1291], ["Sc", "6c", 0, 0, 0.3794], ["Pd", "6c", 0, 0, 0.2562], ["In", "3a", 0, 0, 0], ["Ga", "3b", 0, 0, 0.5]], "relaxed_in": "r²SCAN", "starting_structure": "a calculated one from the Alexandria database"}, "values": {"plasma_frequency_eV": 4.72, "rms_fermi_velocity_1e5_m_per_s": 5.1, "resistivity_times_mean_free_path_1e-16_ohm_m2": 11.8, "lowest_plasma_frequency_eV": 4.67, "highest_plasma_frequency_eV": 4.75, "resistivity_times_mean_free_path_along_best_axis_1e-16_ohm_m2": 11.7, "resistivity_times_mean_free_path_along_worst_axis_1e-16_ohm_m2": 12.0}, "ground_state": {"method": "r²SCAN", "program": "dft", "energy_above_hull_meV_per_atom": 57, "magnetic_order": "none"}, "notes_on_the_results": {"notes": ["The plasma frequency is 4.75 eV in the ab plane and 4.67 along c, with a root mean square of 4.72. On their own k-mesh, these sums have 0.63 states per eV and atom at the Fermi level.", "The resistivity times λ is 11.7 × 10⁻¹⁶ Ω m² in the ab plane and 12.0 along c, with a harmonic mean of 11.8."]}, "run_times": {"this_property": ["r²SCAN single point with band energies, 2 runs (8 atoms, 256 k-points): 12 s (bands at 58 k-points) and 19 s (bands at 144 k-points) on 4 vCPUs.", "r²SCAN single point with band energies, 3 runs (8 atoms, 256 k-points): from 9 s to 11 s (both of those: bands at 320 k-points) on 16 vCPUs, summing to 30 s.", "BoltzTraP2, band interpolation and Boltzmann transport, 3 runs (8 atoms, 6 bands): from 7 s (58 irreducible k-points) to 7 s (396 irreducible k-points) on 4 vCPUs (Intel Xeon), summing to 21 s.", "Together these used 11 vCPU-minutes."]}}